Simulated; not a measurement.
{"material": "amorphous SiO₂/largely crystalline HfO₂ with an oxide layer of 50% Al and 50% Sn", "family": "dipole layers between amorphous silica and largely crystalline hafnia", "design": {"dopant": "Al", "codopant": "Sn", "share": 50}, "added_cations_1e14_per_cm2": {"Al": 3.63, "Sn": 3.63}, "method": "Learned potentials made this structure. NEP89 quenched the two films, and PET-MAD relaxed them, and then, with every mass set to 25 u, melted the middle of the stack at 5000 K, held it at 3200 K for 4.5 ps, cooled it to 1400 K in 9 ps and then to 100 K, and relaxed it. r²SCAN at 500 eV (PAW, Γ point, dipole correction) then relaxed it for up to 12 steps, towards 0.12 eV/Å. Atoms tagged 0 stayed where the potentials put them, and those tagged 2 moved as one body. The undoped stacks' and crystalline oxides' values were calculated beforehand in the DFT code, with the same PAW files. A threshold shift is the vacuum step of a blank, which is the same stack with a layer of HfO₂, less this stack's.", "check_against_measurements": "This method missed its check: for six elements, differences between mean shifts were 0.32 V off, where 0.25 was allowed and predicting no change gives 0.44. That supports a large change's direction, and not its size. The other quantities are unchecked. Measured with Al alone, in other stacks: +40 mV for each 10¹⁴/cm² (Suarez-Segovia et al., IEEE Electron Device Letters), and +0.12 V for 0.56 nm of its oxide (Zheng et al., IEEE Transactions on Electron Devices, 2022). No measured shift was compared for Sn.", "limits": "There is no silicon channel, gate metal or fixed charge, and the layer was put at the interface by hand. The potentials have no explicit long-range electrostatics. PET-MAD's energies favour large dipoles more than r²SCAN's do, so it probably exaggerates differences between layers. The slab's free faces can set its gap. The melt's height is fixed by an assumed volume for each oxide, which the added thickness mostly repeats.", "note": "This is one small glass. Its step scatters from glass to glass by 0.6 to 1.2 V, depending on the layer, so only the mean of many is a prediction. A state's shares are as the DFT code divides it among the atoms, and another division would give other shares.", "zero_of_the_shifts": "The blank only adds HfO₂ to HfO₂, which should shift nothing, yet its vacuum step lies 0.26 ± 0.05 V from that of the stack with no layer, for an unknown cause. So the zero of these shifts is unsure by about that much, and those from the blank were mostly more negative than the measured ones.", "threshold_shift_of_all_cells_V": {"mean": 0.034, "standard_error": 0.079, "cells": 118, "mean_from_the_stack_with_no_layer": 0.298}, "r2SCAN": {"vacuum_step_hafnia_less_silica_eV": -2.424, "slab_gap_eV": 3.158, "highest_filled_state_shares": {"Si": 0.02, "O": 0.96, "Hf": 0.02, "Sn": 0.0, "Al": 0.01}, "lowest_empty_state_shares": {"Si": 0.01, "O": 0.53, "Hf": 0.18, "Sn": 0.25, "Al": 0.02}, "threshold_shift_V": 0.915, "largest_force_left_eV_per_angstrom": 0.096, "dopants": {"Al": {"effective_coordination_number": 4.14, "oxygen_bond_angstrom": 1.781, "share_of_its_oxygens_on_Si": 0.44, "share_of_its_oxygens_on_Hf": 0.62}, "Sn": {"effective_coordination_number": 5.58, "oxygen_bond_angstrom": 2.059, "share_of_its_oxygens_on_Si": 0.19, "share_of_its_oxygens_on_Hf": 0.76}}, "Si_O_Si_bridges": 41, "oxygens_on_one_Si": 14, "O_O_bonds": 0}, "structure_from_the_learned_potentials": {"cell_angstrom": [10.5, 10.5, 29.0], "elements": "Si O O O O O O Si O Si O O Si O Si Si O O O O O O O Si O Si Si Si O Si O O Si O Si O O O Si Si O O O O O O Si Si O O O O O O Si Si O O O O O Si Si O O O O Si O Si O Si O Hf Hf O Hf Hf Hf O O Hf Hf O O Hf Hf O Hf O O O O O O O Hf O Hf Hf O O O Hf O O O O O O Hf O O Hf O O O Hf O O O Hf O O O Hf O Hf O O O O O O O Hf Hf O Hf Hf O O O O O Sn O Sn Al O O Al O Sn O Al O O O O Sn O O Al O O", "tags": "0001010101010001011001101010100111000001011010011110001100101100101111101222212122212212112121222111122122112211111112222221122111212121122121111111111111111111111111", "positions_angstrom": [[4.192, 7.309, 6.418], [10.113, 2.678, 7.094], [5.676, 0.878, 5.296], [4.346, 5.01, 12.667], [7.445, 2.252, 6.802], [4.122, 7.483, 12.771], [2.158, 2.069, 6.573], [5.688, 9.844, 11.177], [2.629, 6.923, 6.191], [1.182, 4.319, 14.898], [1.363, 6.406, 8.519], [2.424, 6.059, 11.032], [7.486, 5.762, 8.753], [6.693, 7.176, 8.64], [5.198, 10.013, 6.115], [8.058, 0.361, 9.872], [8.448, 8.192, 6.552], [7.752, 5.198, 10.21], [9.202, 8.236, 12.619], [10.499, 6.681, 6.151], [5.989, 3.708, 5.428], [2.86, 2.194, 11.176], [0.553, 7.789, 10.719], [3.377, 1.341, 7.369], [2.236, 0.765, 17.476], [1.363, 6.176, 6.891], [9.866, 1.78, 11.431], [5.959, 2.256, 6.179], [6.67, 9.214, 12.3], [1.162, 3.162, 7.255], [6.44, 9.789, 7.137], [2.388, 3.635, 17.94], [1.068, 6.359, 10.152], [8.901, 0.475, 11.242], [8.837, 1.728, 7.399], [5.156, 6.067, 6.059], [8.263, 9.516, 8.955], [6.666, 4.734, 7.799], [5.213, 7.354, 9.256], [8.994, 4.738, 11.164], [4.788, 8.552, 5.512], [2.56, 0.985, 13.621], [4.85, 6.233, 10.371], [4.737, 2.256, 7.279], [6.495, 0.451, 10.284], [1.644, 3.34, 8.81], [6.424, 5.077, 6.205], [3.611, 1.402, 12.389], [4.496, 2.528, 13.105], [10.381, 5.268, 14.684], [9.067, 3.137, 11.132], [8.926, 6.031, 8.069], [8.643, 1.626, 9.007], [3.774, 10.405, 6.785], [3.828, 3.881, 13.697], [4.24, 7.984, 14.321], [4.245, 7.67, 8.016], [7.83, 5.786, 5.704], [5.149, 8.728, 10.146], [1.404, 4.589, 6.568], [4.118, 6.906, 15.55], [0.288, 8.29, 12.247], [8.938, 6.659, 6.559], [8.978, 0.225, 6.787], [10.365, 1.851, 12.953], [2.813, 1.052, 8.866], [10.416, 5.286, 10.568], [1.969, 2.06, 9.826], [0.551, 1.539, 10.34], [3.891, 6.221, 11.707], [8.566, 5.209, 12.624], [8.029, 9.513, 7.345], [4.236, 9.502, 20.039], [9.596, 1.512, 23.277], [4.349, 9.346, 22.176], [0.85, 7.907, 23.7], [6.097, 1.51, 23.278], [8.437, 7.148, 16.819], [9.596, 6.762, 23.276], [1.011, 2.926, 15.685], [2.598, 8.229, 21.883], [7.846, 9.348, 22.179], [2.598, 6.758, 23.273], [4.469, 4.287, 20.115], [0.844, 5.466, 23.643], [0.848, 4.095, 22.174], [9.498, 5.22, 19.519], [7.842, 5.468, 23.649], [2.699, 0.384, 19.556], [2.276, 6.817, 18.945], [7.848, 2.661, 23.703], [6.256, 0.378, 18.24], [6.098, 2.981, 21.888], [4.232, 5.343, 17.813], [7.849, 7.91, 23.704], [4.347, 7.907, 23.702], [7.846, 4.098, 22.177], [4.102, 1.69, 19.725], [3.752, 7.351, 17.46], [6.095, 1.81, 19.591], [7.86, 9.465, 20.065], [2.598, 2.978, 21.882], [4.345, 2.658, 23.702], [6.066, 8.992, 19.216], [7.843, 0.219, 23.652], [9.586, 0.259, 21.692], [8.059, 3.907, 15.427], [0.816, 4.454, 20.073], [0.85, 2.657, 23.701], [2.593, 0.254, 21.691], [2.663, 4.954, 19.508], [7.754, 4.454, 20.123], [7.878, 10.194, 15.301], [0.917, 7.292, 15.333], [9.83, 9.576, 17.859], [10.382, 6.659, 17.083], [5.695, 8.697, 14.661], [0.848, 9.345, 22.175], [9.596, 8.233, 21.888], [6.093, 0.258, 21.692], [0.844, 0.216, 23.644], [4.347, 4.096, 22.175], [2.594, 5.504, 21.69], [1.928, 8.304, 16.924], [5.446, 7.084, 19.083], [6.098, 6.759, 23.276], [6.092, 5.507, 21.69], [6.052, 5.186, 19.203], [9.682, 8.462, 15.454], [0.737, 1.469, 19.418], [4.348, 0.216, 23.647], [6.296, 3.263, 18.207], [6.098, 8.232, 21.888], [7.124, 8.522, 17.396], [9.585, 5.508, 21.691], [8.137, 3.234, 17.192], [9.454, 0.323, 19.541], [9.597, 2.983, 21.888], [2.598, 1.509, 23.275], [7.766, 8.612, 13.829], [4.347, 5.465, 23.646], [9.51, 7.146, 19.347], [8.14, 1.754, 19.62], [2.169, 4.015, 13.644], [4.434, 0.119, 11.89], [2.777, 0.176, 15.613], [4.625, 9.085, 17.483], [6.037, 10.006, 16.279], [0.834, 0.56, 13.509], [4.249, 3.906, 15.251], [2.948, 8.941, 14.634], [8.62, 5.148, 14.313], [1.013, 7.363, 13.389], [0.787, 2.369, 17.59], [4.659, 0.779, 15.686], [9.605, 10.249, 16.159], [7.863, 6.708, 14.915], [9.385, 1.455, 17.04], [9.856, 3.846, 17.993], [7.743, 5.484, 17.816], [0.602, 8.046, 18.517], [2.01, 5.405, 15.873], [0.679, 0.141, 15.246], [3.354, 4.41, 16.605], [0.812, 9.779, 12.397], [0.978, 9.427, 19.966]]}, "structure_after_r2SCAN": {"cell_angstrom": [10.5, 10.5, 29.0], "elements": "Si O O O O O O Si O Si O O Si O Si Si O O O O O O O Si O Si Si Si O Si O O Si O Si O O O Si Si O O O O O O Si Si O O O O O O Si Si O O O O O Si Si O O O O Si O Si O Si O Hf Hf O Hf Hf Hf O O Hf Hf O O Hf Hf O Hf O O O O O O O Hf O Hf Hf O O O Hf O O O O O O Hf O O Hf O O O Hf O O O Hf O O O Hf O Hf O O O O O O O Hf Hf O Hf Hf O O O O O Sn O Sn Al O O Al O Sn O Al O O O O Sn O O Al O O", "tags": "0001010101010001011001101010100111000001011010011110001100101100101111101222212122212212112121222111122122112211111112222221122111212121122121111111111111111111111111", "positions_angstrom": [[4.192, 7.309, 6.418], [10.113, 2.678, 7.094], [5.676, 0.878, 5.296], [4.463, 4.976, 12.55], [7.445, 2.252, 6.802], [4.188, 7.437, 12.64], [2.158, 2.069, 6.573], [5.721, 9.826, 11.122], [2.629, 6.923, 6.191], [1.278, 4.275, 14.685], [1.363, 6.406, 8.519], [2.431, 5.979, 11.015], [7.486, 5.762, 8.753], [6.693, 7.176, 8.64], [5.198, 10.013, 6.115], [8.054, 0.365, 9.859], [8.448, 8.192, 6.552], [7.728, 5.186, 10.201], [9.317, 8.26, 12.466], [10.499, 6.681, 6.151], [5.989, 3.708, 5.428], [2.892, 2.195, 11.132], [0.68, 7.84, 10.603], [3.377, 1.341, 7.369], [2.362, 0.78, 17.252], [1.363, 6.176, 6.891], [9.856, 1.799, 11.402], [5.959, 2.256, 6.179], [6.756, 9.177, 12.18], [1.162, 3.162, 7.255], [6.44, 9.789, 7.137], [2.496, 3.616, 17.711], [1.098, 6.351, 10.127], [8.876, 0.502, 11.243], [8.837, 1.728, 7.399], [5.156, 6.067, 6.059], [8.263, 9.516, 8.955], [6.666, 4.734, 7.799], [5.213, 7.354, 9.256], [8.99, 4.763, 11.127], [4.788, 8.552, 5.512], [2.633, 1.03, 13.537], [4.85, 6.17, 10.28], [4.737, 2.256, 7.279], [6.481, 0.461, 10.234], [1.644, 3.34, 8.81], [6.424, 5.077, 6.205], [3.688, 1.389, 12.292], [4.638, 2.488, 12.952], [10.485, 5.234, 14.485], [9.085, 3.167, 11.107], [8.926, 6.031, 8.069], [8.643, 1.626, 9.007], [3.774, 10.405, 6.785], [3.949, 3.829, 13.541], [4.348, 7.958, 14.166], [4.245, 7.67, 8.016], [7.83, 5.786, 5.704], [5.126, 8.705, 10.146], [1.404, 4.589, 6.568], [4.204, 6.881, 15.389], [0.402, 8.351, 12.112], [8.938, 6.659, 6.559], [8.978, 0.225, 6.787], [10.376, 1.874, 12.92], [2.813, 1.052, 8.866], [10.403, 5.344, 10.565], [1.967, 2.058, 9.807], [0.555, 1.54, 10.337], [3.921, 6.164, 11.616], [8.541, 5.269, 12.565], [8.029, 9.513, 7.345], [4.339, 9.483, 19.77], [9.711, 1.526, 23.0], [4.463, 9.359, 21.899], [0.964, 7.92, 23.424], [6.212, 1.524, 23.001], [8.59, 7.181, 16.7], [9.711, 6.775, 22.999], [1.102, 2.882, 15.469], [2.713, 8.242, 21.607], [7.961, 9.362, 21.902], [2.712, 6.772, 22.996], [4.596, 4.28, 19.859], [0.958, 5.479, 23.366], [0.962, 4.108, 21.898], [9.604, 5.219, 19.243], [7.957, 5.482, 23.373], [2.82, 0.366, 19.288], [2.395, 6.818, 18.759], [7.963, 2.674, 23.426], [6.352, 0.42, 17.994], [6.212, 2.994, 21.611], [4.312, 5.354, 17.612], [7.963, 7.923, 23.427], [4.461, 7.92, 23.425], [7.96, 4.112, 21.901], [4.192, 1.687, 19.504], [3.873, 7.372, 17.283], [6.17, 1.846, 19.36], [7.978, 9.495, 19.8], [2.712, 2.992, 21.606], [4.46, 2.671, 23.425], [6.188, 9.02, 18.959], [7.957, 0.232, 23.375], [9.7, 0.272, 21.416], [8.189, 3.801, 15.274], [0.924, 4.47, 19.808], [0.964, 2.67, 23.424], [2.707, 0.268, 21.414], [2.784, 4.94, 19.262], [7.869, 4.433, 19.86], [8.008, 10.176, 15.094], [1.052, 7.253, 15.15], [9.924, 9.504, 17.638], [10.535, 6.59, 16.914], [5.803, 8.653, 14.505], [0.962, 9.358, 21.898], [9.71, 8.246, 21.611], [6.207, 0.271, 21.415], [0.958, 0.229, 23.368], [4.462, 4.109, 21.898], [2.708, 5.518, 21.414], [2.042, 8.304, 16.739], [5.595, 7.102, 18.798], [6.212, 6.772, 23.0], [6.206, 5.521, 21.413], [6.173, 5.198, 18.945], [9.799, 8.406, 15.28], [0.848, 1.451, 19.188], [4.462, 0.229, 23.37], [6.353, 3.287, 17.97], [6.213, 8.245, 21.612], [7.234, 8.559, 17.175], [9.699, 5.522, 21.414], [8.23, 3.15, 17.035], [9.544, 0.35, 19.236], [9.711, 2.996, 21.611], [2.712, 1.522, 22.998], [7.879, 8.552, 13.674], [4.461, 5.478, 23.369], [9.556, 7.159, 19.084], [8.229, 1.79, 19.322], [2.29, 3.959, 13.458], [4.467, 0.062, 11.866], [2.903, 0.145, 15.426], [4.724, 9.122, 17.236], [6.159, 10.028, 16.043], [0.906, 0.608, 13.398], [4.371, 3.86, 15.09], [3.067, 8.925, 14.462], [8.708, 5.111, 14.23], [1.127, 7.398, 13.227], [0.901, 2.361, 17.369], [4.78, 0.774, 15.439], [9.714, 10.197, 15.955], [7.97, 6.665, 14.845], [9.5, 1.371, 16.91], [9.962, 3.807, 17.763], [7.889, 5.472, 17.61], [0.722, 8.017, 18.315], [2.118, 5.362, 15.65], [0.776, 0.096, 15.097], [3.46, 4.411, 16.4], [0.911, 9.844, 12.267], [1.097, 9.415, 19.72]]}, "run_times": ["melt and quench of 2 cells with the learned potential PET-MAD, 64 runs (166 atoms): 2,218 to 4,771 s each on 4 vCPUs (AMD EPYC, Intel Xeon).", "r²SCAN relaxation, 128 runs (166 atoms): 93 to 1,556 s each on 16 vCPUs (AMD EPYC, Intel Xeon).", "HSE06 single point, 4 runs (166 atoms): 420 to 564 s each on 16 vCPUs (AMD EPYC)."]}